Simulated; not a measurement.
{"formula": "ScZr3Pd12", "space_group": "P4/mmm", "property": "optical response and colour of a metal", "method": {"name": "r²SCAN", "program": "dft", "known_error": "In our tests on 21 metals, its reflectance near 633 nm missed the measured one by 4 percentage points in the median, but by 19 to 28 in copper, TiN and AuAl₂, and in an earlier test by 38 in VN."}, "notes": ["The spectrum is that of independent particles, without local fields or spin–orbit coupling. The free electrons' damping isn't calculated, but taken as 0.1 eV. The transitions between bands are smeared by 0.1 eV, and their lifetimes, which would smooth peaks and dips, are left out.", "A reflectance is a flat surface's at normal incidence, and the colour is that of its mirror reflection in daylight. They and ε are means over polarisations. The film is free-standing and has that mean ε, and the sunlight is AM1.5G. The sphere is far smaller than the wavelength, and a value for a range is a mean over photon energy.", "The lowest plasmon is taken as the first energy at which ε₁ rises through zero with an ε₂ under 2, or under 5 if that zero is sharp. The strongest peak of energy loss can lie far higher. Over 8 eV ε₁ often grazes zero, so the plasmon can be many eV wide, and another zero could have counted. Its energy hasn't been tested against measurement."], "structure": {"cell": {"a": 3.99, "c": 15.966}, "sites": [["Sc", "1a", 0, 0, 0], ["Zr", "1b", 0, 0, 0.5], ["Zr", "2g", 0, 0, 0.2464], ["Pd", "1c", 0.5, 0.5, 0], ["Pd", "1d", 0.5, 0.5, 0.5], ["Pd", "2h", 0.5, 0.5, 0.2508], ["Pd", "4i", 0, 0.5, 0.1255], ["Pd", "4i", 0, 0.5, 0.3752]], "relaxed_in": "r²SCAN", "starting_structure": "a calculated one from the Alexandria database"}, "values": {"unscreened_plasma_energy_of_free_electrons_eV": 3.15, "least_unscreened_plasma_energy_over_polarisations_eV": 2.81, "polarisation_of_plasmon_and_onset": "across c", "lowest_plasmon_eV": 9.3, "interband_onset_eV": 0.5, "reflectance_percent": {"450 nm": 68, "550 nm": 64, "633 nm": 61, "650 nm": 60}, "permittivity_at_633_nm": {"ε1": 34, "ε2": 40}, "interband_ε2": {"0.5 eV": 1.8, "0.75 eV": 2.8, "1 eV": 4.6, "1.25 eV": 8.6, "1.5 eV": 17, "2 eV": 43, "3 eV": 18, "5 eV": 8.0}, "colour_CIELAB": {"L*": 84, "a*": -2, "b*": -3, "C*": 3}, "sunlight_absorbed_by_an_opaque_piece_percent": 44, "daylight_through_a_10_nm_film_percent": 7, "width_of_hyperbolic_range_eV": 0.0, "absorption_of_a_small_sphere_in_water_um2_per_um3": {"400 to 700 nm": 7.4, "700 to 1350 nm": 1.3}, "mean_interband_ε2_from_800_to_2500_nm": 6.7}, "ground_state": {"method": "r²SCAN", "program": "dft", "energy_above_hull_meV_per_atom": 0, "magnetic_order": "none"}, "notes_on_the_results": {"notes": ["The free electrons' plasma energy is 3.15 eV (3.3 across c and 2.8 along c). The plasmon is given for light polarised across c, where the crystal conducts best. That polarisation's ε₁ first rises through zero at 0.59 eV, but with an ε₂ of 7.3 that is too damped to count as a plasmon. The lowest zero that is sharp, or has little loss, is the plasmon at 9.30 eV.", "Up to 8 eV, the mean ε₂ of the transitions between bands has local peaks of 49 at 2.2 eV and 20 at 3.8 eV. For light polarised across c, the ε₂ of the transitions between bands first reaches 1 at 0.50 eV. A clear window, in which it stays under 1 just above the plasmon, is looked for only where the plasmon lies under 5 eV.", "Between 0.5 and 5 eV, a small sphere of it in water absorbs with its most prominent peak at 0.57 eV, where its cross-section for each volume is 7.9 μm² per μm³ and ε is −3.8 + 7.2i for the polarisation that absorbs most. By 5 eV that cross-section has risen further, to 62. The sphere's plasmon needs ε₁ near −3.5 and a small ε₂.", "From 3.31 eV to 3.47 eV, ε₁ is negative for one polarisation and positive for another. But to count as hyperbolic it has to be larger in size than ε₂ in both, and no such range is 0.05 eV wide. Within that stretch it comes nearest at 3.42 eV, where ε is 0.49 + 18i across c and −0.43 + 17i along c."]}, "run_times": {"this_property": ["r²SCAN single point with independent-particle optics (16 atoms, 256 k-points, 128-point k-mesh for the optics, 289 bands, k·p interpolation between the k-points): 6.6 min on 4 vCPUs (Intel Xeon)."]}}